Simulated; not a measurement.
{"formula": "LaCuNb2O7Br", "space_group": "P4/mmm", "property": "band gap", "method": {"name": "HSE06, without phonons or spin–orbit coupling", "program": "dft", "known_error": "In our tests on nine magnetic oxides of copper, HSE06's gap was always wider than the measured one, by 1.4 eV on average."}, "notes": ["Whether the gap is direct is judged in the zone of the magnetic cell, which is twice as large as the crystal's primitive cell and folds its bands.", "The remaining notes are on the crystal's structure and ground state.", "A real form can lie above another if it is made at high pressure or temperature. DFT can also misrank two forms, as r²SCAN puts rutile above anatase, and hcp Co above bcc.", "r²SCAN can choose the wrong magnetic order, or give one to a crystal that really has none."], "caution": "The crystal's structure or ground state is in some doubt; see the notes after the results.", "values": {"band_gap_eV": 1.82, "gap_type": "direct", "least_direct_gap_eV": 1.82, "sizes_of_the_largest_moments_within_atomic_spheres_μB": {"Cu": 0.69}}, "measured": ["Measured on CuBrLaNb2O7 (phase not stated): ordered moment 0.6 μB (for Cu, neutron diffraction)."], "structure": {"cell": {"a": 3.894, "c": 11.702}, "sites": [["La", "1a", 0, 0, 0], ["Cu", "1d", 0.5, 0.5, 0.5], ["Nb", "2h", 0.5, 0.5, 0.1917], ["O", "1c", 0.5, 0.5, 0], ["O", "2h", 0.5, 0.5, 0.3435], ["O", "4i", 0, 0.5, 0.1554], ["Br", "1b", 0, 0, 0.5]], "relaxed_in": "r²SCAN", "starting_structure": "a calculated one from the Materials Project"}, "ground_state": {"method": "r²SCAN", "program": "dft", "energy_above_hull_meV_per_atom": 37, "band_gap_eV": 0.38, "magnetic_order": "antiferromagnetic"}, "notes_on_the_results": {"notes": ["The remaining notes are on the crystal's structure and ground state.", "Another structure of this formula, one from the Materials Project in space group Pbam, lies 10 meV per atom below the crystal."]}, "run_times": {"this_property": ["HSE06 single point with band energies (24 atoms, 18 k-points, bands at 8 k-points, spin-polarised): 55 s on 16 vCPUs (AMD EPYC)."]}}